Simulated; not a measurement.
{"series": "Ions by the loss of X from Hf(SMe2)X4, in the gas", "what_changes": "the ligand X", "about": "These values are gathered from the members' own records, and the series may have further members that aren't given here. A pair of members is compared in the methods that have both. The methods disagree on it if two put it in opposite orders, each by more than any stated margin, and it's otherwise too close to tell if one is within that margin. Signs are counted likewise. A percentage is null where the mean size is within the margin. Agreement between methods doesn't show that they're right.", "quantities": [{"quantity": "the threshold at 0 K of dissociative attachment, with the electron on what is lost, in eV", "methods_and_checks": ["A threshold is the least energy that an electron has to bring for the parts at rest, with no barrier or resonance calculated, and a negative one means that the step gives out energy. Single points in PySCF, in a triple-zeta basis with diffuse functions (quadruple zeta for CCSD(T)), on ωB97X-D3(BJ) structures, with a shared spin–orbit shift and, unless the value is vertical, zero-point energy. A member may never have been made. Each ion has the lowest form that any start reached. Other isomers weren't searched for, and may lie lower. Thresholds of attachment aren't checked against measurements."], "members": [{"member": "e⁻ + HfF4(SMe2) → HfF3(SMe2) + F⁻ (X = F)", "ωB97M-V": 3.71, "PBE0-D3(BJ)": 3.6, "r²SCAN-D4": 3.68, "B2GP-PLYP-D3(BJ)": 3.67}, {"member": "e⁻ + HfCl4(SMe2) → HfCl3(SMe2) + Cl⁻ (X = Cl)", "ωB97M-V": 1.55, "PBE0-D3(BJ)": 1.54, "r²SCAN-D4": 1.53, "B2GP-PLYP-D3(BJ)": 1.69}, {"member": "e⁻ + Hf(OMe)4(SMe2) → Hf(OMe)3(SMe2) + OCH3⁻ (X = OMe, methoxo)", "ωB97M-V": 3.66, "PBE0-D3(BJ)": 3.48, "r²SCAN-D4": 3.47, "B2GP-PLYP-D3(BJ)": 3.69}], "agreement": {"margin": 0.05, "all methods": {"on_each_member's_sign": {"agree": 3, "disagree": 0}, "on_each_pair's_order": {"agree": 2, "disagree": 0, "too_close_to_tell": 1}}, "PBE0-D3(BJ) against ωB97M-V": {"on_each_member's_sign": {"agree": 3, "disagree": 0}, "on_each_pair's_order": {"agree": 2, "disagree": 0, "too_close_to_tell": 1}, "mean_difference": -0.1, "mean_absolute_difference_as_percent_of_the_mean_size": 3.4, "mean_absolute_difference_in_changes_between_members_as_percent_of_their_mean_size": 7.9}, "r²SCAN-D4 against ωB97M-V": {"on_each_member's_sign": {"agree": 3, "disagree": 0}, "on_each_pair's_order": {"agree": 2, "disagree": 0, "too_close_to_tell": 1}, "mean_difference": -0.08, "mean_absolute_difference_as_percent_of_the_mean_size": 2.7, "mean_absolute_difference_in_changes_between_members_as_percent_of_their_mean_size": 7.9}, "B2GP-PLYP-D3(BJ) against ωB97M-V": {"on_each_member's_sign": {"agree": 3, "disagree": 0}, "on_each_pair's_order": {"agree": 2, "disagree": 0, "too_close_to_tell": 1}, "mean_difference": 0.0433, "mean_absolute_difference_as_percent_of_the_mean_size": 2.4, "mean_absolute_difference_in_changes_between_members_as_percent_of_their_mean_size": 8.3}}}, {"quantity": "the threshold at 0 K of dissociative ionisation, in eV", "methods_and_checks": ["A threshold is the least energy that an electron has to bring for the parts at rest, with no barrier or resonance calculated, and a negative one means that the step gives out energy. Single points in PySCF, in a triple-zeta basis with diffuse functions (quadruple zeta for CCSD(T)), on ωB97X-D3(BJ) structures, with a shared spin–orbit shift and, unless the value is vertical, zero-point energy. A member may never have been made. Each ion has the lowest form that any start reached. Other isomers weren't searched for, and may lie lower. The check that follows covers only the members that are marked as within it. On 16 measured thresholds of dissociative ionisation (of halomethanes, three hydrides and three carbonyls), ωB97M-V is off by a mean of 0.25 eV (2.1%), which passes the limit of 3% that was set beforehand, as do its trends."], "members": [{"member": "e⁻ + HfF4(SMe2) → HfF3(SMe2)⁺ + F + 2 e⁻ (X = F)", "ωB97M-V": 12.67, "PBE0-D3(BJ)": 12.47, "r²SCAN-D4": 12.64, "B2GP-PLYP-D3(BJ)": 12.65}, {"member": "e⁻ + HfCl4(SMe2) → HfCl3(SMe2)⁺ + Cl + 2 e⁻ (X = Cl)", "ωB97M-V": 10.9, "PBE0-D3(BJ)": 10.8, "r²SCAN-D4": 10.84, "B2GP-PLYP-D3(BJ)": 10.87}, {"member": "e⁻ + Hf(OMe)4(SMe2) → Hf(OMe)3(SMe2)⁺ + OCH3 + 2 e⁻ (X = OMe, methoxo)", "ωB97M-V": 9.25, "PBE0-D3(BJ)": 9.02, "r²SCAN-D4": 9.05, "B2GP-PLYP-D3(BJ)": 9.24}], "agreement": {"margin": 0.05, "all methods": {"on_each_member's_sign": {"agree": 3, "disagree": 0}, "on_each_pair's_order": {"agree": 3, "disagree": 0}}, "PBE0-D3(BJ) against ωB97M-V": {"on_each_member's_sign": {"agree": 3, "disagree": 0}, "on_each_pair's_order": {"agree": 3, "disagree": 0}, "mean_difference": -0.177, "mean_absolute_difference_as_percent_of_the_mean_size": 1.6, "mean_absolute_difference_in_changes_between_members_as_percent_of_their_mean_size": 3.8}, "r²SCAN-D4 against ωB97M-V": {"on_each_member's_sign": {"agree": 3, "disagree": 0}, "on_each_pair's_order": {"agree": 3, "disagree": 0}, "mean_difference": -0.0967, "mean_absolute_difference_as_percent_of_the_mean_size": 0.9, "mean_absolute_difference_in_changes_between_members_as_percent_of_their_mean_size": 5.0}, "B2GP-PLYP-D3(BJ) against ωB97M-V": {"on_each_member's_sign": {"agree": 3, "disagree": 0}, "on_each_pair's_order": {"agree": 3, "disagree": 0}, "mean_difference": -0.02, "mean_absolute_difference_as_percent_of_the_mean_size": 0.2, "mean_absolute_difference_in_changes_between_members_as_percent_of_their_mean_size": 0.6}}}, {"quantity": "the threshold at 0 K of dissociative attachment, with the electron on what remains, in eV", "methods_and_checks": ["A threshold is the least energy that an electron has to bring for the parts at rest, with no barrier or resonance calculated, and a negative one means that the step gives out energy. Single points in PySCF, in a triple-zeta basis with diffuse functions (quadruple zeta for CCSD(T)), on ωB97X-D3(BJ) structures, with a shared spin–orbit shift and, unless the value is vertical, zero-point energy. A member may never have been made. Each ion has the lowest form that any start reached. Other isomers weren't searched for, and may lie lower. Thresholds of attachment aren't checked against measurements."], "members": [{"member": "e⁻ + HfF4(SMe2) → HfF3(SMe2)⁻ (rearranged) + F (X = F)", "note": "HfF3(SMe2)⁻ has 1 stretched or broken C–S bond (4.10 Å) and 1 new Hf–C contact at a bonding distance (2.26 Å). So this value isn't comparable with an intact ion's. That form came from a start with a ligand already split, which anions with most other ligands didn't have.", "ωB97M-V": 3.06, "PBE0-D3(BJ)": 3.06, "r²SCAN-D4": 3.13, "B2GP-PLYP-D3(BJ)": 3.06}, {"member": "e⁻ + HfCl4(SMe2) → HfCl3(SMe2)⁻ (rearranged) + Cl (X = Cl)", "note": "HfCl3(SMe2)⁻ has 1 stretched or broken C–S bond (3.99 Å) and 1 new Hf–C contact at a bonding distance (2.23 Å). So this value isn't comparable with an intact ion's. That form came from a start with a ligand already split, which anions with most other ligands didn't have.", "ωB97M-V": 1.1, "PBE0-D3(BJ)": 1.2, "r²SCAN-D4": 1.16, "B2GP-PLYP-D3(BJ)": 1.12}, {"member": "e⁻ + Hf(OMe)4(SMe2) → Hf(OMe)3(SMe2)⁻ (rearranged) + OCH3 (X = OMe, methoxo)", "note": "Hf(OMe)3(SMe2)⁻ has 1 stretched or broken C–S bond (4.18 Å) and 1 new Hf–C contact at a bonding distance (2.29 Å). So this value isn't comparable with an intact ion's. That form came from a start with a ligand already split, which anions with most other ligands didn't have.", "ωB97M-V": 1.69, "PBE0-D3(BJ)": 1.65, "r²SCAN-D4": 1.55, "B2GP-PLYP-D3(BJ)": 1.82}], "agreement": {"margin": 0.05, "all methods": {"on_each_member's_sign": {"agree": 3, "disagree": 0}, "on_each_pair's_order": {"agree": 3, "disagree": 0}}, "PBE0-D3(BJ) against ωB97M-V": {"on_each_member's_sign": {"agree": 3, "disagree": 0}, "on_each_pair's_order": {"agree": 3, "disagree": 0}, "mean_difference": 0.02, "mean_absolute_difference_as_percent_of_the_mean_size": 2.4, "mean_absolute_difference_in_changes_between_members_as_percent_of_their_mean_size": 7.1}, "r²SCAN-D4 against ωB97M-V": {"on_each_member's_sign": {"agree": 3, "disagree": 0}, "on_each_pair's_order": {"agree": 3, "disagree": 0}, "mean_difference": -0.00333, "mean_absolute_difference_as_percent_of_the_mean_size": 4.6, "mean_absolute_difference_in_changes_between_members_as_percent_of_their_mean_size": 10.7}, "B2GP-PLYP-D3(BJ) against ωB97M-V": {"on_each_member's_sign": {"agree": 3, "disagree": 0}, "on_each_pair's_order": {"agree": 3, "disagree": 0}, "mean_difference": 0.05, "mean_absolute_difference_as_percent_of_the_mean_size": 2.6, "mean_absolute_difference_in_changes_between_members_as_percent_of_their_mean_size": 6.6}}}]}